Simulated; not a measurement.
{"formula": "CsRb4P4", "space_group": "C2/m", "property": "effective masses", "method": {"name": "r²SCAN+rVV10 without spin–orbit coupling or phonons, as the bare bands' conductivity masses, averaged over each edge's carriers at 300 K", "program": "The DFT code and BoltzTraP2 26.3.1", "known_error": "We have no test on magnets, whose masses depend strongly on the functional."}, "notes": ["A carrier's mass is the harmonic mean over directions.", "The distance to the next band is the least at one k-point, among the states within 0.1 eV of the edge.", "The masses are averaged over magnetic domains.", "The moments are held in their order, which a real crystal may have lost at 300 K. Another order, even of nearly the same energy, can halve or double a heavy mass.", "The remaining notes are on the crystal's structure and ground state.", "r²SCAN+rVV10 can choose the wrong magnetic order, or give one to a crystal that really has none."], "caution": "Some of these results are doubtful; see the notes after them.", "structure": {"cell": {"a": 11.239, "b": 5.605, "c": 10.584, "beta": 122.84}, "sites": [["Cs", "2a", 0, 0, 0], ["Rb", "4i", 0.1361, 0, 0.4418], ["Rb", "4i", 0.2424, 0, 0.837], ["P", "4i", 0.4082, 0, 0.3806], ["P", "4i", 0.4758, 0, 0.2225]], "relaxed_in": "r²SCAN+rVV10", "starting_structure": "a calculated one from the Open Quantum Materials Database"}, "values": {"electron_mass_mₑ": 0.87, "electron_masses_by_direction_mₑ": {"at 3° from c": 0.37, "along b": 2.0, "at 3° from the normal to the bc plane": 3.6}, "electron_density_of_states_mass_mₑ": 1.6, "effective_density_of_conduction_states_at_300_K_per_cm3": 5.2e+19, "distance_to_the_next_conduction_band_of_its_spin_eV": 1.11, "hole_mass_mₑ": 1.6, "hole_masses_by_direction_mₑ": {"at 2° from c": 1.0, "along b": 1.9, "at 2° from the normal to the bc plane": 3.2}, "hole_density_of_states_mass_mₑ": 2.8, "effective_density_of_valence_states_at_300_K_per_cm3": 1.2e+20, "distance_to_the_next_valence_band_of_its_spin_eV": 0.55}, "ground_state": {"method": "r²SCAN+rVV10", "program": "dft", "energy_above_hull_meV_per_atom": 0, "magnetic_order": "antiferromagnetic"}, "notes_on_the_results": {"notes": ["The gap of these bands, 0.11 eV, is well under HSE06's, 0.51, so their edges may be other states than the real ones, or have other shapes.", "The magnetic cell is twice as large as the crystal's primitive cell. That folds the bands, so the next band can be the same one, brought from another wavevector.", "The remaining notes are on the crystal's structure and ground state.", "In r²SCAN+rVV10, a gap as narrow as this crystal's is often half the real one, or less."]}, "run_times": {"this_property": ["r²SCAN+rVV10 single point with band energies, 7 runs (18 atoms, 192 k-points, spin-polarised): from 43 s (bands at 52 k-points) to 4.2 min (bands at 303 k-points) on 16 vCPUs (Intel Xeon), summing to 13 min.", "BoltzTraP2, band interpolation and Boltzmann transport (18 atoms, 4 bands, 713 irreducible k-points): 19 s on 4 vCPUs (AMD EPYC).", "Together these used 3.4 vCPU-hours."]}}